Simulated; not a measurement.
{"formula": "La2Pd2O5", "space_group": "P4_2/m", "property": "point defect", "of": {"defect": "N on O's site", "site": ["O", "8k", 0.2018, 0.5944, 0.2423]}, "method": {"name": "r²SCAN supercell at one k-point, searched from several starting structures in PBEsol, corrected for its size, and set against HSE06's band edges", "program": "VASP 6.6.1, with our DFT code for the band edges and the permittivity, our DFT code for the search for higher spins, and pydefect 0.10.1 for the correction", "known_error": "Twenty-four acceptors' levels were 0.26 eV from measured ones on average, and mostly too deep; formation energies were 0.5 eV off for Schottky and Frenkel pairs, nearly all in halides, and a like calculation of neutral oxygen vacancies was 0.8 eV off."}, "notes": ["N₂ and O₂ are taken as no richer than at 1000 K and 1 bar, and all else is at 0 K.", "The remaining notes are on the crystal's structure and ground state.", "In our tests on compounds of Rh, Ir, Pd, Pt or Au with oxygen or a halogen, the gap in r²SCAN was typically 30 to 50% narrower than HSE06's, which may itself be too wide."], "values": {"host_band_gap_eV": 2.87, "stable_charges": null, "transition_levels": [{"charges": "+1/0", "above_valence_band_eV": null, "below_conduction_band_eV": null}, {"charges": "0/-1", "above_valence_band_eV": 1.61, "below_conduction_band_eV": 1.26}], "formation_energy_with_fermi_level_at_valence_band_top_eV": {"+1": null, "0": 3.02, "-1": 4.64}, "formation_energy_with_fermi_level_in_mid_gap_eV": 3.02, "growth_for_these_energies": {"favours_the_defect": "most", "chemical_potentials_from_elements_at_0_K_eV": {"N": -1.03, "O": -1.6}, "in_equilibrium_with": ["N₂ gas at 1000 K and 1 bar", "elemental Pd", "solid La₂O₃ from the Materials Project"]}, "unpaired_electrons": {"+1": null, "0": 1, "-1": 0}, "capture_of_a_carrier": {"charge_before": -1, "captures": "hole", "zero_phonon_line_eV": 1.62, "relaxation_energy_eV": 0.47, "mean_phonon_energy_meV": 43, "huang_rhys_factor": null, "classical_barrier_to_nonradiative_capture_eV": null, "emission_peak_if_radiative_eV": 1.14, "emission_width_at_300_K_eV": 0.41}}, "structure": {"cell": {"a": 6.711, "c": 5.625}, "sites": [["La", "4j", 0.1078, 0.2632, 0], ["Pd", "4j", 0.4052, 0.6898, 0], ["O", "2e", 0, 0, 0.25], ["O", "8k", 0.2018, 0.5944, 0.2423]], "relaxed_in": "r²SCAN", "starting_structure": "a measured one from the Crystallography Open Database"}, "ground_state": {"method": "r²SCAN", "program": "our DFT code", "energy_above_hull_meV_per_atom": 0, "magnetic_order": "none"}, "notes_on_the_results": {"notes": ["Charges from +3 to −1 were calculated, in a supercell of 72 atoms whose images lie 11.0 Å apart. There, at one mean-value k-point, away from Γ, VASP relaxed 17 defect structures with PBEsol, and then, with r²SCAN, the best at each charge that the defect held. A relaxation stops, often at its first step in the second functional, once it is predicted to gain under 4 meV more in the first or 8 meV in the second, and that gain is counted. One that runs out of steps may have up to 50 meV left. The size correction (after Kumagai and Oba) uses a static permittivity of 17.4 to 18.0 by axis. Of two sites it is on the one that is lowest at a charge of −1, by 1.52 eV in PBEsol. Its other charges were started only there, and on another site its levels may differ.", "Aligned by the mean electrostatic potential, HSE06's valence-band top lies 0.78 eV below r²SCAN's, and its conduction-band bottom 0.64 eV above r²SCAN's, whose gap is 1.45 eV with the supercell's settings. Unless it is said below, a deep level stays put while those edges move, so its depth changes by that edge's shift.", "At a charge of −1, it has 2 Pd at 2.02 Å and 3 La at 2.49 to 2.63 Å, where O had 2 Pd at 2.03 to 2.06 Å and 3 La at 2.50 to 2.68 Å. At a charge of 0, with one unpaired electron and 50% of the atoms' spin on one N, it has 2 Pd at 1.94 Å and 3 La at 2.60 to 2.73 Å, where O had 2 Pd at 2.03 to 2.06 Å and 3 La at 2.50 to 2.68 Å. At a charge of +1, with two unpaired electrons and 70% of the atoms' spin on one N and two Pd, it has 2 Pd at 1.91 Å and 2 La at 2.63 to 2.78 Å, where O had 2 Pd at 2.03 to 2.06 Å and 3 La at 2.50 to 2.68 Å (of which 1 La is now 2.88 Å away).", "Where a closed shell's last filled and first empty orbitals lay close in energy and were at least partly localised, our DFT code relaxed it in r²SCAN both without spin and as a triplet. For the charge of +3, where they lay 0.09 eV apart, the triplet puts a hole into the valence band, and so isn't counted as a state of the defect; its total energy is 0.06 eV lower than the closed shell's. With the true, wider gap the defect might hold such a triplet, so the spin at +3 is unsure in r²SCAN. For the charge of +1, where they lay 0.14 eV apart, the triplet was then relaxed in VASP too, and there it lies 0.25 eV lower than the closed shell, and so takes its place. No state with opposed spins and no net moment was sought.", "At a charge of −1 the defect can capture a hole from the valence-band top, which frees 1.62 eV. The atoms then move, by 2.1 amu^½ Å in mass-weighted distance, and give 0.47 eV to phonons, so the emission peaks at 1.14 eV. Of that relaxation, 0.18 eV is the correction for the cell's size, mostly for the ions' polarisation beyond it. The motion and its forces are only those within the cell. By the forces that set off that motion, the phonons' mean energy is 43 meV. That makes the band 0.34 eV wide at half its height in the cold, and 0.41 eV at 300 K. The classical barrier to capture and the Huang–Rhys factor are too sensitive to the small forces that were left on the initial structure to be given. Any error in HSE06's gap passes into these energies. Stiff modes rule the phonons' mean energy, so a Huang–Rhys factor made from it would be a lower bound. The hole is taken from its band's edge, though by this method it first traps itself in this crystal, by 0.23 eV, which would lower the zero-phonon line by as much. In our tests in GaN, this method's emission peaks were 0.15 to 0.9 eV too low.", "This method gives each carrier all of its band edge's move from r²SCAN to HSE06, or none of it, though a carrier may really take a part. Carriers that several atoms near the defect share are given none, which may leave the calculated state too low at a charge of +3, +2 and +1. So the energy at a charge of +3, +2 or +1 turns on that, and isn't settled. That leaves the list of stable charges and the level (+1/0) unsettled.", "Each charge's spin was chosen at a k-point that splits degenerate levels, and in PBEsol unless another came close there or a triplet was run as above, so a higher one may be the true one. Only the nearest neighbours are listed, so longer bonds may be left out. In such a compound of Pd, HSE06's gap may be too wide as well as too narrow, and the levels' depths err with it. The edges' error also passes into the formation energies of charged states, and of those with a shallow or localised carrier.", "With two or more holes, this defect may have a lower structure than the search found, since the atoms around it can then bond or move in more ways than were tried. So the values that this is likeliest to change aren't given, and the others are for the structures that were found."]}, "run_times": {"this_property": ["Our DFT code, r²SCAN single point (18 atoms, 36 k-points): 9 s on 4 vCPUs (AMD EPYC).", "Our DFT code, HSE06 single point with band energies (18 atoms, 54 k-points, bands at 2 k-points): 1.9 min on 16 vCPUs (AMD EPYC).", "Our DFT code, r²SCAN single point with band energies (18 atoms, 90 k-points, bands at 4 k-points): 11 s on 4 vCPUs (AMD EPYC).", "Our DFT code, r²SCAN DFPT Γ-point phonons, permittivity and Born charges with their ground state (18 atoms, 54 k-points, further k-points of its own for the field's response): 55 s on 16 vCPUs (AMD EPYC).", "pydefect, finite-size charge corrections, 28 runs: 2 to 4 s each on 4 vCPUs, summing to 70 s.", "Our DFT code, r²SCAN relaxation of a supercell's atoms, to compare its spins, 4 runs (72 atoms, 1 k-point): from 89 s (2 steps) to 7.3 min (spin-polarised, 3 steps) on 4 vCPUs (Intel Xeon), summing to 17 min.", "Its runs, timed or not, include those on the perfect crystal, and any on an element, but not those behind its hull of competing phases."]}}